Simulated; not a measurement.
{"formula": "LaHfCo6B4", "space_group": "Pmmm", "property": "electric field gradients and quadrupole couplings", "method": {"name": "r²SCAN", "program": "dft", "known_error": "In our tests on 74 crystals, none a known magnet or with a U, 83 quadrupole couplings lay typically 10% from the measured ones, but small ones can be far off, and in four salts with nearly degenerate d orbitals Fe's Mössbauer splittings were mostly 1.6 to 3 times too large."}, "notes": ["The gradients are for atoms at rest. Vzz is the tensor's principal value of largest size. A coupling is the size of eQVzz/h, for the isotope's tabulated quadrupole moment Q (Stone, IAEA, INDC(NDS)-0833, 2021). A site's number counts its element's sites in the structure's order.", "Spin–orbit coupling is left out, which can move the gradients at and beside Hf. In our tests it moved some heavy elements' by next to nothing, and Bi's in Bi₂Se₃ by over half.", "The gradients are those of the magnetic state, whose order, uneven filling of the orbitals or slight distortion can give a site a gradient or an asymmetry that the structure's symmetry forbids. Where it makes a site's atoms differ, the largest is given. An NQR line leaves out the hyperfine field of that order, which would split it.", "The remaining notes are on the crystal's structure and ground state.", "r²SCAN puts the magnetic metals Cr, Fe and Co too low in energy beside many of their compounds, so one that has been made can seem unstable, most of all where that element is among its competing phases.", "r²SCAN can give a metal moments that are too large, or that the real one lacks, and can choose the wrong order."], "caution": "Some of these results are doubtful; see the notes after them.", "values": {"sites": {"La": {"Vzz_1e21_V_per_m2": 47.0, "asymmetry": 0.04, "isotope": "139La", "quadrupole_coupling_size_MHz": 234, "highest_NQR_line_MHz": 50.2}, "Hf": {"Vzz_1e21_V_per_m2": -4.0, "asymmetry": 0.28, "isotope": "177Hf", "quadrupole_coupling_size_MHz": 326, "highest_NQR_line_MHz": 69.3}, "Co1": {"Vzz_1e21_V_per_m2": 4.87, "asymmetry": 0.77, "isotope": "59Co", "quadrupole_coupling_size_MHz": 49.4, "highest_NQR_line_MHz": 9.93}, "Co2": {"Vzz_1e21_V_per_m2": 1.14, "asymmetry": 0.98, "isotope": "59Co", "quadrupole_coupling_size_MHz": 11.6, "highest_NQR_line_MHz": 2.22}, "Co3": {"Vzz_1e21_V_per_m2": 3.65, "asymmetry": 0.54, "isotope": "59Co", "quadrupole_coupling_size_MHz": 37.1, "highest_NQR_line_MHz": 7.71}, "B1": {"Vzz_1e21_V_per_m2": -0.34, "asymmetry": 0.57, "Vzz_axis": "along a", "isotope": "11B", "quadrupole_coupling_size_MHz": 0.33, "highest_NQR_line_MHz": 0.173}, "B2": {"Vzz_1e21_V_per_m2": 0.16, "asymmetry": 0.98, "isotope": "11B", "quadrupole_coupling_size_MHz": 0.155, "highest_NQR_line_MHz": 0.089}}}, "structure": {"cell": {"a": 2.939, "b": 5.036, "c": 8.727}, "sites": [["La", "1a", 0, 0, 0], ["Hf", "1g", 0, 0.5, 0.5], ["Co", "1d", 0.5, 0, 0.5], ["Co", "1f", 0.5, 0.5, 0], ["Co", "4v", 0.5, 0.2567, 0.2625], ["B", "2q", 0, 0, 0.3392], ["B", "2r", 0, 0.5, 0.1735]], "relaxed_in": "r²SCAN", "starting_structure": "a calculated one, made by putting other elements into a structure from the Materials Project or the Crystallography Open Database and relaxing it with the learned potential PET-OMat"}, "ground_state": {"method": "r²SCAN", "program": "dft", "energy_above_hull_meV_per_atom": 85, "magnetic_order": "antiferromagnetic"}, "notes_on_the_results": {"notes": ["By Löwdin's projections, B1's p orbital along the axis of Vzz holds 0.93 electrons, and the two across it 0.92 each on average; B2's p orbital along the axis of Vzz holds 0.92 electrons, and the two across it 0.91 each on average. These counts move charge from anions to cations, so they compare only between sites with like neighbours, and to about 0.03 electron. In our tests an imbalance of under 0.2 electron followed the gradient poorly.", "At La, Hf, Co1, Co2 and Co3, a coarser mesh of k-points may change the gradient by up to a quarter, or by 0.04 × 10²¹ V/m² where it is small.", "Where the asymmetry is near 1, Vzz's sign and axis say little."]}, "run_times": {"this_property": ["r²SCAN single point with electric field gradients, 2 runs (24 atoms, spin-polarised): 2.3 min (330 k-points) and 4.3 min (704 k-points) on 16 vCPUs (AMD EPYC).", "r²SCAN single point (24 atoms, 330 k-points, spin-polarised): 2.7 min on 16 vCPUs (AMD EPYC).", "Together these used 2.5 vCPU-hours."]}}